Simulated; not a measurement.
{"formula": "MgB2C2", "space_group": "Cmce", "property": "point defect", "of": {"defect": "Sm on Mg's site", "site": ["Mg", "8f", 0, 0.221, 0.4893]}, "method": {"name": "HSE06 supercell at one k-point, with the atoms held where r²SCAN left them after a search in PBEsol, and corrected for its size, with the 4f electrons of Sm held in the core, as many as Sm³⁺ has", "program": "VASP 6.6.1, with our DFT code for the band gap and the permittivities, our DFT code for the step to the valence-band top, and pydefect 0.10.1 for the correction", "known_error": "This sort of defect wasn't checked systematically, but donors' levels deeper than 0.1 eV were 0.3 eV from measured ones on average, and anion vacancies' 0.5 eV; any level at which the 4f shell of Sm gains or loses an electron is missing, and so is any charge that needs one. Any check of this hybrid's levels against measurement, here or in the notes, used r²SCAN's step from the supercell's highest filled level to the valence-band top. None was repeated with the hybrid's own step, which is used here. That step is calculated in our DFT code, and is taken to be the same in VASP."}, "notes": ["Charges from +1 to −1 were calculated, in a supercell of 120 atoms whose images lie 10.3 Å apart. There, at one mean-value k-point, away from Γ, VASP relaxed eleven defect structures with PBEsol, and then, with r²SCAN, the best at each charge that the defect held. A relaxation stops, often at its first step in the second functional, once it is predicted to gain under 4 meV more in the first or 8 meV in the second, and that gain is counted. One that runs out of steps may have up to 50 meV left. The size correction (after Kumagai and Oba) uses a static permittivity of 9.4 to 14.5 by axis. Of two sites it is on the one that is lowest at a charge of +1, by 0.89 eV in PBEsol. Its other charges were started only there, and on another site its levels may differ.", "Only the nearest neighbours are listed, so longer bonds may be left out.", "The remaining notes are on the crystal's structure and ground state.", "The gap in r²SCAN is typically 20 to 30% too narrow, by our tests."], "caution": "Some of these results are doubtful; see the notes after them.", "structure": {"cell": {"a": 10.881, "b": 9.429, "c": 7.413}, "sites": [["Mg", "8d", 0.1523, 0, 0], ["Mg", "8f", 0, 0.221, 0.4893], ["B", "8e", 0.25, 0.0941, 0.25], ["B", "8f", 0, 0.0883, 0.2242], ["B", "16g", 0.1278, 0.1592, 0.7448], ["C", "8e", 0.25, 0.4267, 0.25], ["C", "8f", 0, 0.0795, 0.7696], ["C", "16g", 0.1245, 0.1746, 0.2238]], "relaxed_in": "r²SCAN", "starting_structure": "a calculated one from the Materials Project"}, "values": {"host_band_gap_eV": 1.89, "stable_charges": [1, 0], "further_charges_may_be_stable": true, "transition_levels": [{"charges": "+1/0", "above_valence_band_eV": 1.3, "below_conduction_band_eV": 0.59}]}, "ground_state": {"method": "r²SCAN", "program": "our DFT code", "energy_above_hull_meV_per_atom": 0, "magnetic_order": "none"}, "notes_on_the_results": {"notes": ["VASP then ran HSE06 on two of the defect's structures and on the perfect cell, with the atoms held. Those are the states that were stable in r²SCAN or might become so, and the hybrid hasn't tested any other charge. The valence-band top is the perfect cell's highest level, moved by HSE06's own step from its k-point to the true top, and the gap of 1.9 eV is HSE06's by our DFT code. The step from the perfect cell's highest filled level to the valence-band top is 0.09 eV, by two HSE06 runs in our DFT code on r²SCAN's structures: the perfect supercell at its one k-point, and the crystal's own cell on a k-mesh. Having only one k-point shifts that level, usually downwards through the exact exchange, and counting the step from it cancels that error.", "As the Fermi level rises through the gap, the defect's charge goes from +1 to 0. (+1/0) lies 1.30 eV above the valence-band top and 0.59 eV below the conduction-band bottom. No negative state was found to be stable in the gap.", "Counting from the valence-band top, the study from r²SCAN's energies, in the same gap, has (+1/0) at 1.38 eV.", "At a charge of +1, it has 6 B at 2.40 to 2.90 Å and 6 C at 2.50 to 2.84 Å, where Mg had 6 B at 2.33 to 2.55 Å, 6 C at 2.41 to 2.49 Å and 2 Mg at 3.11 Å (of which 2 Mg are now 3.47 Å away), and lies 0.5 Å off the site. At a charge of 0, with one unpaired electron and 49% of the atoms' spin on one Sm and one B, it has 5 B at 2.37 to 2.85 Å and 6 C at 2.54 to 2.86 Å, where Mg had 6 B at 2.33 to 2.55 Å, 6 C at 2.41 to 2.49 Å and 2 Mg at 3.11 Å (of which 2 Mg are now 3.46 to 3.49 Å away and 1 B is now 2.94 Å away), and lies 0.5 Å off the site.", "The 4f electrons of Sm are held in the core, so any band edge, level or trapping that they would bring is left out. At a charge of −1 the extra electrons spread widely from each of the search's usual starting structures that settled in PBEsol, whose conduction band lies too low. So four distorted starting structures were relaxed again at a k-point where that band lies 0.22 eV higher. The lowest structure that kept those electrons localised gave no such state back at the usual k-point, with its atoms held. A DX centre isn't ruled out."]}, "run_times": {"this_property": ["Our DFT code, r²SCAN single point (40 atoms, 32 k-points): 12 s on 4 vCPUs (AMD EPYC).", "Our DFT code, HSE06 single point with band energies (40 atoms, 48 k-points, bands at 3 k-points): 4.1 min on 16 vCPUs (AMD EPYC).", "Our DFT code, r²SCAN single point with band energies (40 atoms, 48 k-points, bands at 4 k-points): 7 s on 16 vCPUs (AMD EPYC).", "Our DFT code, r²SCAN DFPT Γ-point phonons, permittivity and Born charges with their ground state (40 atoms, 72 k-points, further k-points of its own for the field's response): 3.1 min on 16 vCPUs (AMD EPYC).", "pydefect, finite-size charge corrections, 12 runs: 2 to 3 s each on 4 vCPUs, summing to 30 s.", "Our DFT code, HSE06 single point of the perfect supercell for the step to the valence-band top (120 atoms, 1 k-point): 35 s on 16 vCPUs (Intel Xeon).", "Our DFT code, HSE06 single point with band edges for the step to the valence-band top (40 atoms, 64 k-points): 70 s on 16 vCPUs (Intel Xeon).", "Its runs, timed or not, include those on the perfect crystal, and the semilocal search for the defect's structures."]}}